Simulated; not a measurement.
{"formula": "La3Ni2Si7", "space_group": "Cmmm", "property": "Bader charges", "method": {"name": "r²SCAN, with Bader's analysis of the density", "program": "our DFT code", "known_error": "In our tests on over 100 crystals, our DFT code's and VASP's mean charges of an element differed by 0.01 e in the median, and by about 0.3 e at most, in perchlorates, where our DFT code's match a calculation with all the electrons."}, "notes": ["Sites are numbered by element in the order of the structure's list, and are given only where an element's atoms differ by 0.05 e or more.", "A Bader charge is not an oxidation state: in a salt it's usually smaller, and in an alloy it also counts how the atoms share the space.", "Our own script averages the atoms' charges, and gives any maximum of the density on a bond between two like atoms of a non-metal or metalloid to those atoms.", "Electrons between the atoms, as in an electride, count as an atom's unless the density has a maximum there."], "structure": {"cell": {"a": 4.143, "b": 25.372, "c": 4.251}, "sites": [["La", "2a", 0, 0, 0], ["La", "4j", 0, 0.3166, 0.5], ["Ni", "4i", 0, 0.1281, 0], ["Si", "2c", 0.5, 0, 0.5], ["Si", "4i", 0, 0.2225, 0], ["Si", "4i", 0, 0.4112, 0], ["Si", "4j", 0, 0.0885, 0.5]], "relaxed_in": "r²SCAN", "starting_structure": "a calculated one from the Open Quantum Materials Database"}, "values": {"mean_charges_e": {"La": 1.4, "Ni": -0.7, "Si": -0.4}, "charges_of_unlike_sites_e": {"La1": 1.32, "La2": 1.44, "Si1": -0.39, "Si2": -0.77, "Si3": -0.19, "Si4": -0.25}, "mean_basin_volumes_Å3": {"La": 20.2, "Ni": 14.6, "Si": 19.1}}, "ground_state": {"method": "r²SCAN", "program": "our DFT code", "energy_above_hull_meV_per_atom": 136, "magnetic_order": "none"}, "run_times": {"this_property": ["Our DFT code, r²SCAN single point with Bader charges (12 atoms, 480 k-points): 20 s on 16 vCPUs (Intel Xeon)."]}}